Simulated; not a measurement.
{"formula": "Sr2ZnMoO6", "space_group": "I4/m", "property": "Seebeck coefficient against doping and temperature", "of": {"carriers": "holes"}, "method": {"name": "Boltzmann equation at a constant relaxation time, on r²SCAN's bands with spin–orbit coupling", "program": "The DFT code and BoltzTraP2 26.3.1"}, "notes": ["BoltzTraP2 interpolated the bands from 568 k-points that symmetry leaves distinct, and misses further points near the edges by about 1 meV.", "Each mass is that of one parabolic band with as many holes and the same conductivity or Seebeck coefficient.", "The values without an axis are for grains of all orientations side by side.", "While one sign of carrier conducts, the coefficient depends on how the relaxation time changes with energy, and not on its length. The second set of values has scattering in proportion to the density of states, which in doped crystals missed measurements by more, nearly always falling short, and sometimes had the wrong sign.", "Doping only moves the Fermi level in the static crystal's bands, which is crude at 10²¹ per cm³. Phonon drag and polarons are left out, and whether the crystal can be so doped or so heated isn't calculated.", "The remaining notes are on the crystal's structure and ground state.", "The gap in r²SCAN is typically 20 to 30% too narrow, by our tests."], "caution": "Some of these results are doubtful; see the notes after them.", "structure": {"cell": {"a": 5.562, "c": 8.019}, "sites": [["Sr", "4d", 0, 0.5, 0.25], ["Zn", "2a", 0, 0, 0], ["Mo", "2b", 0, 0, 0.5], ["O", "4e", 0, 0, 0.2607], ["O", "8h", 0.2189, 0.302, 0]], "relaxed_in": "r²SCAN", "starting_structure": "a measured one from the Crystallography Open Database"}, "values": {"net_doping_per_cm3": [1e+18, 1e+19, 1e+20, 1e+21], "seebeck_coefficient_microvolt_per_K": {"300 K": [729, 530, 334, 151], "600 K": [802, 603, 405, 209], "900 K": [835, 636, 438, 240]}, "seebeck_coefficient_with_scattering_by_density_of_states_microvolt_per_K": {"300 K": [652, 454, 265, 117], "600 K": [764, 565, 369, 183], "900 K": [806, 608, 410, 215]}, "seebeck_coefficient_by_axis_microvolt_per_K": {"a": {"300 K": [713, 515, 319, 137], "600 K": [789, 590, 392, 198], "900 K": [825, 627, 429, 232]}, "c": {"300 K": [786, 587, 389, 189], "600 K": [831, 633, 434, 232], "900 K": [853, 654, 456, 255]}}, "conductivity_over_relaxation_time_1e18_per_ohm_m_s": {"300 K": [0.025, 0.25, 2.5, 24], "600 K": [0.022, 0.22, 2.2, 21], "900 K": [0.019, 0.19, 1.8, 18]}, "conductivity_over_relaxation_time_by_axis_1e18_per_ohm_m_s": {"a": {"300 K": [0.03, 0.3, 2.9, 25], "600 K": [0.023, 0.23, 2.2, 21], "900 K": [0.018, 0.18, 1.8, 17]}, "c": {"300 K": [0.016, 0.16, 1.7, 20], "600 K": [0.02, 0.2, 2.0, 21], "900 K": [0.019, 0.19, 1.9, 19]}}, "fermi_level_below_the_valence_band_top_eV": {"300 K": [-0.15, -0.09, -0.03, 0.05], "600 K": [-0.36, -0.24, -0.12, 0.01], "900 K": [-0.59, -0.41, -0.23, -0.04]}, "conductivity_mass_in_electron_masses": {"300 K": [1.1, 1.1, 1.1, 1.2], "600 K": [1.3, 1.3, 1.3, 1.4], "900 K": [1.5, 1.5, 1.5, 1.6]}, "seebeck_mass_in_electron_masses": {"300 K": [6.2, 6.2, 6.2, 6.2], "600 K": [5.4, 5.4, 5.4, 5.2], "900 K": [4.7, 4.7, 4.7, 4.5]}, "highest_power_factor_over_relaxation_time_1e10_W_per_m_K2_s": {"300 K": 54, "600 K": 91, "900 K": 100}, "doping_at_that_power_factor_per_cm3": {"300 K": 9e+20, "600 K": 1e+21, "900 K": 1e+21}, "seebeck_coefficient_at_that_power_factor_microvolt_per_K": {"300 K": 157, "600 K": 209, "900 K": 240}, "gap_of_these_bands_eV": 2.5}, "ground_state": {"method": "r²SCAN", "program": "dft", "energy_above_hull_meV_per_atom": 3, "magnetic_order": "none"}, "notes_on_the_results": {"notes": ["The bands have a gap of 2.50 eV, against a gap of 2.51 eV without spin–orbit coupling.", "Within 0.3 eV of their top, the valence bands have maxima at the zone-boundary point k = (0.5, 0, 0.5) (4 valleys), at the zone-boundary point k = (0.5, 0, 0.5) (4 valleys, 0.07 eV lower) and at a point near k = (0.14, 0.16, 0) (4 valleys, 0.28 eV lower). Here k is in the reciprocal axes of the conventional cell. Valleys with a barrier of under 15 meV between them count as one.", "The highest power factor is sought among the dopings of 10¹⁷ to 10²¹ per cm³ that give the coefficient the carriers' own sign, and leave the Fermi level within 0.5 eV of the gap. At 600 and 900 K it is still rising at one of those limits."], "on_the_method": {"known_error": "In our only tests with gaps over 1 eV in r²SCAN, on three oxides and TiCoSb, whose gaps reach 2.2 eV, it fell short of all 14 measured coefficients, typically by a third."}}, "run_times": {"this_property": ["r²SCAN+SOC single point with band energies, 3 runs (10 atoms, 4×4×4 k-mesh): from 16 s (bands at 48 k-points) to 26 s (bands at 270 k-points) on 16 vCPUs (AMD EPYC), summing to 66 s.", "BoltzTraP2, band interpolation and Boltzmann transport (10 atoms, 9 bands, 568 irreducible k-points): 7 s on 4 vCPUs (Intel Xeon).", "BoltzTraP2, band interpolation and search for valleys (10 atoms, 9 bands, 568 irreducible k-points): 4 s on 4 vCPUs (Intel Xeon).", "Together these used 18 vCPU-minutes."]}}